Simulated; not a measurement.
{"formula": "Cs2NaPCl6", "space_group": "Fm-3m", "property": "relaxed structure and formation energy", "method": {"name": "r²SCAN+rVV10", "program": "dft"}, "notes": ["A learned potential took the relaxation's first steps, and DFT finished it. No distortion of lower symmetry was looked for, except any that an order of spins or orbitals brings, so the crystal may be unstable against one.", "The hull is built from a list of measured and predicted phases of these elements, in the same method. Most of those were relaxed by a learned potential and then loosely by DFT, which in a few left the potential's cell as it was.", "The formation energy is relative to bcc Cs, bcc Na, black P (measured enthalpies usually start from red P or else from white P, which lies higher) and Cl₂ molecules.", "Our list of phases has no other structure of this formula, so none was compared.", "The gap of a halide in r²SCAN+rVV10 is typically 25 to 35% too narrow, by our tests."], "values": {"formation_energy_eV_per_atom": -1.691, "energy_above_hull_meV_per_atom": 33, "cohesive_energy_eV_per_atom": 3.1, "band_gap_eV": 2.84, "gap_is_direct": false, "least_direct_gap_eV": 3.04, "density_g_per_cm3": 3.23, "volume_Å3_per_atom": 27.39, "magnetic_order": "none", "dimensions_of_bonding": 3, "is_polar": false, "nearest_neighbours_Å": {"P–Cl": 2.42, "Na–Cl": 2.73, "Cs–Cl": 3.65}, "neighbours": {"Cs": "12 Cl at 3.65 Å [CsCl₁₂ cuboctahedron]", "Na": "6 Cl at 2.73 Å [NaCl₆ octahedron]", "P": "6 Cl at 2.42 Å", "Cl": "1 P at 2.42 Å, 1 Na at 2.73 Å and 4 Cs at 3.65 Å"}, "lowest_mixture_of_other_formulas": [{"formula": "Cs3P2Cl9", "space_group": "P-3m1", "share_of_atoms": 0.7, "formation_energy_eV_per_atom": -1.515, "structure_is_by_analogy": true}, {"formula": "NaCl", "space_group": "Fm-3m", "share_of_atoms": 0.2, "formation_energy_eV_per_atom": -2.147, "structure_is_from": "the Materials Project"}, {"formula": "CsCl", "space_group": "Pm-3m", "share_of_atoms": 0.1, "formation_energy_eV_per_atom": -2.341, "structure_is_from": "the Materials Project"}], "energy_above_that_mixture_meV_per_atom": 33}, "structure": {"cell": {"a": 10.309}, "sites": [["Cs", "8c", 0.25, 0.25, 0.25], ["Na", "4a", 0, 0, 0], ["P", "4b", 0.5, 0.5, 0.5], ["Cl", "24e", 0.2651, 0, 0]], "relaxed_in": "r²SCAN+rVV10", "before_relaxation": {"source": "a calculated one from the Alexandria database", "space_group": "Fm-3m", "cell": {"a": 10.569}, "sites": [["Cs", "8c", 0.25, 0.25, 0.25], ["Na", "4a", 0, 0, 0], ["P", "4b", 0.5, 0.5, 0.5], ["Cl", "24e", 0.269, 0, 0]]}}, "notes_on_the_results": {"notes": ["Through its 6 Cl, Na shares corners with 6 P. Through its 6 Cl, P shares corners with 6 Na. That count leaves out Cs.", "No moments survive from a start with parallel spins.", "The band gap is indirect, from W to L. The least direct gap lies at L."], "on_the_method": {"known_error": "On compounds with a large volume per atom in our tests, it missed measured formation enthalpies by 0.06 eV per atom and volumes by 1.7% on average. Its competing phases and elements may have used any of our builds. Put on one zero, their energies agreed within 0.13 meV per atom in nine of ten, but about one magnetic run in fifty ended in another state."}}, "run_times": {"relaxation_and_ground_state": ["The learned potential PET-MAD, first guess at the structure, which DFT may not use (10 atoms): 11 s on 4 vCPUs (AMD EPYC).", "r²SCAN+rVV10 single point, 2 runs (10 atoms): 9 s (3×3×3 k-mesh, spin-polarised) and 13 s (5×5×5 k-mesh) on 4 vCPUs (Intel Xeon).", "r²SCAN+rVV10 relaxation (10 atoms, 3×3×3 k-mesh, 5 steps): 18 s on 4 vCPUs (Intel Xeon).", "r²SCAN+rVV10 single point with band energies, 2 runs (10 atoms, 4×4×4 k-mesh): 14 s (bands at 13 k-points) and 15 s (bands at 22 k-points) on 4 vCPUs (Intel Xeon).", "Together these used 5.3 vCPU-minutes."]}}